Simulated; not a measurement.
{"formula": "Ca2LuRuO6", "space_group": "P2_1/c", "property": "band gap and magnetic moments under pressure", "method": {"name": "r²SCAN, from cells of slightly less and more volume with the shape and atoms relaxed, at 0 K", "program": "dft", "known_error": "In our tests of r²SCAN on nine mostly stiff crystals without moments, the gap's dE/d ln V was on average 1.0 eV from the measured one and its dE/dP 7 meV per GPa, though a soft crystal's error per GPa can be many times that, and those tests say nothing of a magnet's slopes."}, "notes": ["The remaining notes are on the crystal's structure and ground state.", "r²SCAN can choose the wrong magnetic order, or give one to a crystal that really has none."], "caution": "Some of these results are doubtful; see the notes after them.", "values": {"gap_slope_with_pressure_meV_per_GPa": -4.7, "gap_slope_with_log_volume_eV": 0.75, "least_direct_gap_slope_with_log_volume_eV": 0.86, "log_moment_slope_with_log_volume": 0.11, "hydrostatic_bulk_modulus_GPa": 160}, "structure": {"cell": {"a": 5.507, "b": 5.71, "c": 9.599, "beta": 124.59}, "sites": [["Ca", "4e", 0.2649, 0.056, 0.7494], ["Lu", "2a", 0, 0, 0], ["Ru", "2d", 0.5, 0, 0.5], ["O", "4e", 0.1609, 0.0386, 0.2651], ["O", "4e", 0.2659, 0.6888, 0.0523], ["O", "4e", 0.3746, 0.2156, 0.0578]], "relaxed_in": "r²SCAN", "starting_structure": "a calculated one from the Open Quantum Materials Database"}, "ground_state": {"method": "r²SCAN", "program": "dft", "energy_above_hull_meV_per_atom": 0, "band_gap_eV": 1.16, "magnetic_order": "antiferromagnetic"}, "notes_on_the_results": {"notes": ["With 2% less and more volume (steps of 0.02 in ln V), and the shape and atoms relaxed, in the same magnetic order, the pressure changes by +3.32 and −3.06 GPa, which is a bulk modulus of 160 GPa. Each 1% of volume changes a by 0.36%, b by 0.28% and c by 0.35%, and the angles too.", "The r²SCAN gap changes by −16 meV when squeezed and by +15 meV when stretched, so dE/d ln V is 0.75 eV and dE/dP is −4.7 meV per GPa.", "The least direct gap changes by −18 meV when squeezed and by +16 meV when stretched, so its dE/d ln V is 0.86 eV and its dE/dP is −5.4 meV per GPa.", "The integral of the spin density's size, which is 0.30 μB per atom, changes by −0.22% when squeezed and by +0.21% when stretched, so d ln m/d ln V is 0.11.", "A slope of under 1 eV in the volume is within the method's error, so even its sign is unsure.", "The remaining notes are on the crystal's structure and ground state.", "Learned potentials relaxed some other structures of this formula and put them higher, and DFT didn't calculate them, so one may still be lower.", "Without a U, the gap in r²SCAN of a compound with moments on an open d shell can be several times too narrow.", "The ground state leaves out spin–orbit coupling, which is strong on Ru, and can change or remove the moments, and with them the order and any gap."]}, "run_times": {"this_property": ["r²SCAN relaxation in a fixed cell, 7 runs (20 atoms, 150 k-points, spin-polarised): from 30 s (3 steps) to 73 s (4 steps) on 16 vCPUs (AMD EPYC), summing to 6.4 min.", "r²SCAN single point with band energies, 3 runs (20 atoms, 150 k-points, bands at 83 k-points, spin-polarised): 36 to 62 s each on 16 vCPUs (AMD EPYC), summing to 2.2 min.", "Together these used 2.3 vCPU-hours."]}}